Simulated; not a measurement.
{"formula": "Ti4NbC4", "space_group": "I4/m", "property": "surface energy and work function", "of": {"face": "(0 0 1)", "termination": "Ti4NbC4, with Ti4NbC4 at 2.15 Å beneath it as cut"}, "method": {"name": "r²SCAN on a slab", "program": "dft", "known_error": "In our r²SCAN tests, work functions were 0.2 eV too low on average and up to 0.7 (37 faces of 16 crystals), and five elements' mean surface energies within 21% of measurement; compounds' are untested."}, "notes": ["The surface stress is rough: in our test on one face of a metal, it went from 0.8 to 1.9 N/m with the mesh and the thickness.", "The cut breaks 25.0 Ti–Ti (3.02 to 3.03 Å), 16.6 Ti–C (2.16 Å) and 16.6 Ti–Nb (3.16 Å) bonds per nm², for the two new faces together.", "The slab is bare and stoichiometric. A learned potential (PET-OMat) chose its cut and starting positions, from which r²SCAN relaxed it. A reconstruction may have been missed, and no other thickness was tried."], "structure": {"cell": {"a": 6.932, "c": 4.303}, "sites": [["Ti", "8h", 0.1848, 0.3889, 0], ["Nb", "2a", 0, 0, 0], ["C", "8h", 0.099, 0.7005, 0]], "relaxed_in": "r²SCAN", "starting_structure": "a calculated one from the Alexandria database", "slab": {"atoms": 45, "thickness_A": 10.8, "surface_cell": {"a": 6.93, "b": 6.93, "gamma": 90.0}}}, "values": {"surface_energy_J_per_m2": 1.85, "work_function_eV": 3.92, "tensile_surface_stress_averaged_over_directions_N_per_m": 3.8, "outer_atoms_move_out_from_slab_middle_A": {"Ti": -0.07, "C": 0.07, "Nb": -0.17}}, "ground_state": {"method": "r²SCAN", "program": "dft", "energy_above_hull_meV_per_atom": 41, "magnetic_order": "none"}, "run_times": {"this_property": ["The learned potential PET-OMat, first guess at the structure, which DFT may not use (9 atoms): 10 s on 4 vCPUs (Intel Xeon).", "The learned potential PET-OMat, screening and relaxations of candidate slabs, 3 runs (at most 112 atoms): from 35 s (1 face) to 3.2 min (14 faces) on 16 vCPUs (AMD EPYC), summing to 4.5 min.", "r²SCAN relaxation in a fixed cell (45 atoms, 36 k-points, cell with vacuum, 6 steps): 38 s on 16 vCPUs (AMD EPYC).", "r²SCAN single point, 2 runs: 37 s (45 atoms, 64 k-points, cell with vacuum) and 45 s (9 atoms, 1,984 k-points) on 16 vCPUs (AMD EPYC).", "r²SCAN relaxation in a fixed cell, 3 runs (cell with vacuum): from 22 s (27 atoms, 49 k-points, 5 steps) to 48 s (54 atoms, 36 k-points, 6 steps) on 16 vCPUs (AMD EPYC), summing to 1.8 min.", "r²SCAN single point, 5 runs: from 95 s (27 atoms, 121 k-points, cell with vacuum) to 4.9 min (27 atoms, 169 k-points, cell with vacuum) on 4 vCPUs, summing to 16 min.", "r²SCAN single point (9 atoms, 2,178 k-points): 53 s on 16 vCPUs (Intel Xeon Platinum 8375C).", "Together these used 3.6 vCPU-hours.", "These runs were for 4 cuts of its faces together."]}}